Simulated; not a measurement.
{"formula": "Cu2Ga", "space_group": "P-62m", "property": "Bader charges", "method": {"name": "r²SCAN, with Bader's analysis of the density", "program": "our DFT code", "known_error": "In our tests on over 100 crystals, our DFT code's and VASP's mean charges of an element differed by 0.01 e in the median, and by about 0.3 e at most, in perchlorates, where our DFT code's match a calculation with all the electrons."}, "notes": ["Sites are numbered by element in the order of the structure's list, and are given only where an element's atoms differ by 0.05 e or more.", "A Bader charge is not an oxidation state: in a salt it's usually smaller, and in an alloy it also counts how the atoms share the space.", "Our own script averages the atoms' charges, and gives any maximum of the density on a bond between two like atoms of a non-metal or metalloid to those atoms.", "Electrons between the atoms, as in an electride, count as an atom's unless the density has a maximum there."], "values": {"mean_charges_e": {"Cu": -0.06, "Ga": 0.12}, "charges_of_unlike_sites_e": {"Cu1": -0.03, "Cu2": -0.09}, "mean_basin_volumes_Å3": {"Cu": 12.2, "Ga": 13.2}}, "structure": {"cell": {"a": 7.045, "c": 2.63}, "sites": [["Cu", "3f", 0.3621, 0, 0], ["Cu", "3g", 0.6947, 0, 0.5], ["Ga", "1a", 0, 0, 0], ["Ga", "2d", "1/3", "2/3", 0.5]], "relaxed_in": "r²SCAN", "starting_structure": "a calculated one from the Alexandria database"}, "ground_state": {"method": "r²SCAN", "program": "our DFT code", "energy_above_hull_meV_per_atom": 34, "magnetic_order": "none"}, "run_times": {"this_property": ["Our DFT code, r²SCAN single point with Bader charges (9 atoms, 931 k-points): 42 s on 4 vCPUs (AMD EPYC)."]}}